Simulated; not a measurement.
{"formula": "RbPbAsCl6", "space_group": "P312", "property": "orbital make-up of the electronic states", "method": {"name": "r²SCAN+rVV10, with Löwdin's projections of the states", "program": "our DFT code", "known_error": "In our tests on 61 crystals, our DFT code and VASP agreed within 0.05 eV on a centre and 1 point on a share nine times in ten, but another choice of orbitals often changes a share by 10 to 60% of itself, and typically moves a centre by 0.1 eV, or by 0.3 for an early metal's d and 0.7 for a metal's p."}, "notes": ["Our DFT code projects the states on free atoms' orbitals, made orthogonal by Löwdin's method, and our own script averages over energy, so counts and shares are approximate.", "A shell's centre is the mean energy of the middle 80% of its filled states, over all its element's atoms, and its marks are the means around their 10% and 90% points. Its count includes its share of the bonds, so a formally empty shell has one too.", "Energies are from the valence-band top, and states are counted down to −17 eV. A shell may have gaps between its marks, so its centre is a mean and needn't be a level. Weight in a distant band can pull a mark far out, and the centre too.", "The shares of the highest filled and the lowest empty state are means over any states that are degenerate with them. Those within 0.3 eV can differ, since a flatter band nearby can outweigh that state.", "The rest of the states lies in shells that aren't named, such as most elements' outer s, or in no orbital, as between the atoms. Most metals' empty p shells aren't projected on, so their neighbours' counts and shares take in part of that weight.", "These states are calculated without spin–orbit coupling, which would split Pb 6p and Rb 4p.", "The remaining notes are on the crystal's structure and ground state.", "Without spin–orbit coupling, the gap in r²SCAN+rVV10 of a halide of Tl or Pb is typically about 10% too narrow.", "With spin–orbit coupling a gap in r²SCAN+rVV10 is usually too narrow, so it needn't be nearer the real one than the gap without."], "values": {"filled_shells": {"Rb 4p": {"electrons_per_atom": 6.0, "centre_eV": -9.05, "lower_mark_eV": -9.1, "upper_mark_eV": -9.0}, "Pb 6s": {"electrons_per_atom": 2.0, "centre_eV": -5.8, "lower_mark_eV": -7.5, "upper_mark_eV": -0.3}, "Pb 6p": {"electrons_per_atom": 1.2, "centre_eV": null, "lower_mark_eV": null, "upper_mark_eV": -1.8}, "As 4s": {"electrons_per_atom": 2.0, "centre_eV": -8.89, "lower_mark_eV": -14.8, "upper_mark_eV": -0.1}, "As 4p": {"electrons_per_atom": 2.2, "centre_eV": null, "lower_mark_eV": null, "upper_mark_eV": -3.8}, "Cl 3p": {"electrons_per_atom": 5.5, "centre_eV": -1.87, "lower_mark_eV": -3.9, "upper_mark_eV": -0.7}}, "shares_within_0.3_eV_of_the_valence_band_top_percent": {"Cl 3p": 79, "As 4s": 14, "Pb 6s": 6, "the rest": 1}, "shares_within_0.3_eV_of_the_conduction_band_bottom_percent": {"As 4p": 44, "Pb 6p": 24, "Cl 3p": 20, "the rest": 13}, "shares_of_the_highest_filled_state_percent": {"Cl 3p": 78, "As 4s": 17, "Pb 6s": 4, "the rest": 1}, "shares_of_the_lowest_empty_state_percent": {"As 4p": 35, "Pb 6p": 31, "Cl 3p": 14, "the rest": 20}}, "structure": {"cell": {"a": 7.077, "c": 6.743}, "sites": [["Rb", "1a", 0, 0, 0], ["Pb", "1d", "1/3", "2/3", 0.5], ["As", "1f", "2/3", "1/3", 0.5], ["Cl", "6l", 0.3894, 0.0402, 0.721]], "relaxed_in": "r²SCAN+rVV10", "starting_structure": "a calculated one from the Alexandria database"}, "ground_state": {"method": "r²SCAN+rVV10", "program": "our DFT code", "energy_above_hull_meV_per_atom": 103, "magnetic_order": "none"}, "notes_on_the_results": {"notes": ["Part of Pb 6p lies far down, among the s bands, which pull its lower mark down to −14.5 eV, and can pull its centre too, which comes out at −4.44 eV, so neither is given as a value.", "Part of As 4p lies far down, among the s bands, which pull its lower mark down to −14.3 eV, and can pull its centre too, which comes out at −5.08 eV, so neither is given as a value.", "The highest energy at which Rb 4p holds most of the states is −8.89 eV, and the next band begins 2.10 eV above that."]}, "run_times": {"this_property": ["Our DFT code, r²SCAN+rVV10 single point with density of states (9 atoms, 4×4×4 k-mesh, 9×9×9 k-mesh for the density of states): 22 s on 16 vCPUs (Intel Xeon)."]}}